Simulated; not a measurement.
{"material": "amorphous Si₃N₄", "defect": "Cd in place of Si", "method": "These results are calculated by density functional theory, in the hybrid HSE06 unless a key names another functional. The film is modelled by 6 periodic cells, with no surface, which were chosen from 32 for a low energy, a wide gap and few dangling bonds. First learned NEP potentials quenched them from the melt at about 20 K/ps and a chosen density, with springs against gas molecules, and the learned PET-MAD-S 1.6 annealed those. r²SCAN then aged each by keeping whichever of over 100 local disturbances lowered it, and r²SCAN+rVV10 relaxed it to zero stress. Plain r²SCAN then relaxed its atoms once more. Each site is a random Si atom of a cell. The film only relaxes about the defect, and isn't melted or annealed with it, so an impurity that was there during growth may be bonded otherwise. Our plane-wave PAW DFT code relaxed each charge at fixed volume and spin, first in r²SCAN (500 eV) from distorted starts and from the neighbouring charges' structures, and then in HSE06 (450 eV) from the best of those, at Γ. Spin–orbit coupling and zero-point motion are left out. Charged cells have Kumagai and Oba's correction, and vertical levels that of Gake et al., both in our own code, with the film's dielectric constants from perturbation theory in r²SCAN, at Γ in one to three of its cells.", "known_error": "In our tests, mostly on vacancies, H and main-group guests in oxides and nitrides, a site's thermodynamic level in HSE06 moved by 0.05 eV in VASP at the same structures (root mean square), by 0.2 in a cell four times as large, and by 0.2 with 60% more starts, which moved a mean of six sites by 0.1. Most hardly moved, and a few by 1 eV or more. Those starts moved HSE06's vertical levels by 0.4 eV, and formation energies in both HSE06 and r²SCAN by 0.2, apart from two sites in Si₃N₄. Where we compared them, HSE06's gaps of such cells lay from about 1.5 eV under measured ones (SiO₂ and AlN) to about 1 over (Nb₂O₅), so whether a level near an edge is in a real film's gap isn't settled.", "check_against_measurements": "We found no measured level of an identified defect in an amorphous nitride. In HSE06, eleven vertical levels in amorphous oxides were 0.9 eV from measured absorption, photoemission and detrapping energies (root mean square), which misses our bar of 0.6, though an absorption also has the attraction that these leave out. The error in a change was 1.2 eV, against 2.1 for predicting none. HSE06's thermodynamic levels in two silicate glasses failed against redox potentials in melts: under 80% of pairs were in order, and changes were worse than predicting none. A melt compensates each charge and these cells don't, and the errors follow the defect's charge, by about 1 eV for each unit.", "definitions": "A level is the Fermi level at which two relaxed charges are equal in energy, whatever barrier lies between them. A vertical level keeps the atoms of its first charge, and has no attraction between electron and hole. Each method's edges are its own highest filled and lowest empty levels of the same cell with nothing added. They can be tail states, and they and the film's own traps can lie on the miscoordinated atoms that a fast quench leaves. U is the level at which a charge gains an electron less that at which it loses one. It is given only at sites where every carrier is on or beside the defect, and the spin on the Cd changes in both steps with no bond between anions made or broken, so its mean needn't be the difference of the mean levels. A carrier counts as spread if under about half of it lies in a sphere of 15 atoms' volume. So small a cell can't hold a shallow, hydrogen-like state. A state with no unpaired electron is spin-restricted. Each method has its own state of each charge, which is the lowest that it found, except that one with a spread carrier has to be 0.7 eV lower to count, and one with a carrier trapped elsewhere 0.5 eV. Charges that weren't tried can be lower, as the film itself can trap further carriers. A bond is any contact within 0.45 Å of the covalent radii's sum that no third atom bridges at over 80°. Formation energies have the Fermi level at the method's own valence edge, and exchange atoms with hcp Cd and Si. They leave out what the glass itself gained, where undoing the defect shows a gain. If the Cd held all the change, its formal valence would be the charge plus 4. An atom's spin or share is that in its Voronoi cell.", "charges_tried": ["0", "−1", "−2"], "site": "1 of 6", "place_angstrom": [5.81, 0.81, 1.54], "bonds_of_the_Si_that_was_there_in_r2scan": "N at 1.69, N at 1.79, N at 1.80, N at 1.91 Å", "the_host_cells_atoms_by_number_of_bonds_in_r2scan": {"N": {"2": 2, "3": 59, "4": 3}, "Si": {"4": 47, "5": 1}}, "structure_before_relaxing_made_from_the_r2scan_host": {"lattice_angstrom": [[10.575, -0.064, 0.261], [-0.064, 10.598, 0.263], [0.263, 0.264, 11.013]], "positions_angstrom": {"N1": [5.86, 10.84, 11.1], "N2": [1.04, 10.21, 10.11], "N3": [1.37, 6.85, 0.72], "N4": [6.43, 2.37, 1.78], "N5": [6.8, 9.66, 8.43], "N6": [8.39, 6.2, 10.45], "N7": [9.11, 1.7, 3.11], "N8": [3.41, 5.21, 10.64], "N9": [2.42, 2.71, 6.55], "N10": [6.67, 8.37, 11.04], "N11": [2.14, 8.82, 8.37], "N12": [4.31, 4.57, 7.54], "N13": [10.57, 7.93, 3.21], "N14": [2.46, 6.14, 8.75], "N15": [5.8, 4.85, 0.33], "N16": [7.61, 4.13, 3.67], "N17": [10.26, 10.36, 1.89], "N18": [6.0, 1.8, 7.98], "N19": [4.03, 0.7, 6.29], "N20": [7.78, 2.88, 6.27], "N21": [1.61, 2.52, 3.01], "N22": [7.38, 2.46, 10.07], "N23": [0.66, 5.0, 5.82], "N24": [8.38, 9.47, 3.97], "N25": [6.26, 0.21, 5.34], "N26": [8.85, 6.24, 7.53], "N27": [10.48, 2.3, 5.57], "N28": [8.78, 1.52, 8.12], "N29": [8.35, 6.68, 4.36], "N30": [3.2, 0.76, 8.81], "N31": [2.04, 1.33, 0.42], "N32": [7.31, 10.53, 1.84], "N33": [10.16, 8.44, 5.83], "N34": [1.06, 0.19, 6.83], "N35": [1.49, 5.61, 3.24], "N36": [4.04, 6.52, 1.69], "N37": [0.43, 5.0, 10.42], "N38": [5.37, 7.15, 4.33], "N39": [10.44, 2.09, 10.45], "N40": [3.53, 3.65, 1.97], "N41": [6.86, 6.54, 2.11], "N42": [10.54, 3.8, 8.13], "N43": [7.3, 8.27, 6.18], "N44": [0.49, 6.99, 7.58], "N45": [6.46, 5.39, 5.93], "N46": [9.54, 5.72, 2.01], "N47": [3.12, 4.54, 4.73], "N48": [3.68, 8.89, 10.78], "N49": [2.29, 3.32, 9.22], "N50": [8.63, 10.54, 10.34], "N51": [7.07, 4.43, 8.45], "N52": [9.64, 9.11, 8.41], "N53": [4.94, 8.86, 2.1], "N54": [4.69, 2.59, 10.42], "N55": [8.99, 0.14, 5.95], "N56": [4.15, 0.78, 2.23], "N57": [5.3, 2.98, 5.49], "N58": [2.66, 7.0, 5.89], "N59": [3.76, 9.32, 4.57], "N60": [6.28, 6.78, 8.38], "N61": [2.3, 9.06, 2.24], "N62": [4.75, 8.52, 6.75], "N63": [8.3, 3.71, 0.99], "N64": [0.56, 10.64, 4.13], "Si65": [5.8, 1.62, 9.67], "Si66": [0.72, 9.53, 2.73], "Si67": [7.63, 9.87, 5.49], "Si68": [2.42, 4.09, 3.21], "Si69": [3.72, 9.75, 2.94], "Si70": [4.95, 8.96, 0.35], "Si71": [2.12, 7.3, 7.59], "Si72": [2.7, 9.78, 9.67], "Si73": [0.77, 0.85, 11.01], "Si74": [4.17, 4.9, 0.93], "Si75": [7.39, 2.81, 8.03], "Si76": [10.58, 10.13, 5.98], "Si77": [6.89, 6.89, 5.23], "Si78": [8.92, 1.62, 9.87], "Si79": [9.34, 8.07, 4.35], "Si80": [0.84, 3.38, 6.35], "Si81": [9.26, 5.02, 0.46], "Si82": [5.87, 5.29, 7.54], "Si83": [10.4, 5.42, 7.49], "Si84": [5.35, 7.23, 2.63], "Si85": [7.79, 5.95, 8.82], "Si86": [7.97, 2.89, 2.5], "Si87": [0.63, 3.56, 9.45], "Si88": [6.81, 3.87, 5.22], "Si89": [6.26, 8.34, 7.6], "Si90": [1.91, 5.74, 4.95], "Si91": [9.7, 7.76, 7.34], "Si92": [5.56, 1.5, 6.33], "Si93": [8.32, 10.19, 8.65], "Si94": [6.71, 3.36, 0.37], "Si95": [8.81, 0.06, 2.5], "Si96": [3.34, 4.7, 8.97], "Si97": [7.46, 9.94, 11.36], "Si98": [8.1, 5.7, 3.0], "Si99": [3.16, 2.06, 9.98], "Si100": [0.45, 6.52, 2.19], "Si101": [6.74, 6.39, 0.4], "Si102": [1.89, 6.0, 10.43], "Si103": [9.05, 1.78, 6.37], "Si104": [2.88, 2.01, 1.82], "Si105": [3.81, 3.69, 6.05], "Si106": [0.2, 1.76, 3.68], "Si107": [4.66, 10.0, 5.84], "Si108": [2.61, 1.06, 7.12], "Si109": [0.65, 9.73, 8.48], "Si110": [2.79, 7.73, 1.17], "Si111": [4.08, 7.78, 5.33], "Cd112": [5.81, 0.81, 1.54]}}, "gap_in_hse06_ev": 4.44, "gap_in_r2scan_ev": 3.48, "levels": [{"charges": "0/−1", "above_valence_edge_in_hse06_ev": 1.73, "below_conduction_edge_in_hse06_ev": 2.71, "above_valence_edge_in_r2scan_ev": 0.85, "notes_on_hse06": ["Here the spin changes on the atoms beside the Cd, and hardly on the Cd itself."]}, {"charges": "−1/−2", "above_valence_edge_in_hse06_ev": 1.28, "below_conduction_edge_in_hse06_ev": 3.15, "above_valence_edge_in_r2scan_ev": 0.78, "notes_on_hse06": ["Here the spin changes on the atoms beside the Cd, and hardly on the Cd itself."]}, {"charges": "0/−2", "above_valence_edge_in_hse06_ev": 1.51, "below_conduction_edge_in_hse06_ev": 2.93, "above_valence_edge_in_r2scan_ev": 0.82}], "vertical_levels": [{"from_charge": "−1", "to_charge": "−2", "above_valence_edge_in_hse06_ev": 2.31, "below_conduction_edge_in_hse06_ev": 2.13}, {"from_charge": "−2", "to_charge": "−1", "above_valence_edge_in_hse06_ev": 0.54, "below_conduction_edge_in_hse06_ev": 3.89}], "states_in_hse06": [{"charge": "0", "unpaired_electrons": 0, "carriers": "on or beside the defect", "lowest_of_the_charges_tried_at_fermi_levels": "below 1.51 eV", "formation_energy_in_r2scan_ev": 4.07, "bonds_of_the_added_Cd": "N at 2.10, N at 2.23, N at 2.32 Å", "new_bonds_between_anions": ["N4–N32 at 1.52 Å"], "other_minima": [{"uncorrected_energy_over_this_in_hse06_ev": 0.92, "unpaired_electrons": 2, "carriers": "some trapped elsewhere in the film"}], "unpaired_electrons_tried_in_either_method": [0, 2], "starts": {"HSE06": 3, "r²SCAN": 18}, "largest_force_ev_per_angstrom": 0.023, "relaxed_positions_of_atoms_that_moved_over_0.15_angstrom": {"N1": [5.8, 10.78, 10.88], "N4": [6.87, 1.86, 1.81], "N7": [9.25, 1.75, 3.2], "N15": [5.84, 4.73, 0.46], "N21": [1.47, 2.67, 2.99], "N32": [7.53, 11.2, 1.65], "N56": [3.65, 0.83, 2.54], "Si86": [8.18, 2.89, 2.53], "Si95": [8.9, 0.19, 2.48], "Si97": [7.34, 10.22, 11.39], "Si104": [2.68, 2.01, 1.86], "Cd112": [5.3, 1.82, 3.38]}}, {"charge": "−1", "unpaired_electrons": 1, "carriers": "on or beside the defect", "formation_energy_in_r2scan_ev": 4.92, "correction_included_in_hse06_ev": 0.06, "bonds_of_the_added_Cd": "N at 2.11, N at 2.16, N at 2.26, N at 2.50 Å", "atoms_with_most_spin": [{"atom": "N4", "spin": 0.7, "from_the_added_atom_angstrom": 2.1, "bonds": "Si at 1.75, Si at 1.77, Cd at 2.11 Å"}, {"atom": "N32", "spin": 0.15, "from_the_added_atom_angstrom": 2.3, "bonds": "Si at 1.66, Si at 1.69, Cd at 2.26 Å"}], "unpaired_electrons_tried_in_either_method": [1], "starts": {"HSE06": 3, "r²SCAN": 11}, "largest_force_ev_per_angstrom": 0.019, "relaxed_positions_of_atoms_that_moved_over_0.15_angstrom": {"N1": [5.84, 10.74, 10.85], "N4": [6.53, 2.48, 1.91], "N5": [6.85, 9.68, 8.29], "N21": [1.47, 2.64, 2.99], "N32": [7.47, 10.66, 1.75], "N56": [3.68, 0.79, 2.56], "Si69": [3.57, 9.73, 2.98], "Si86": [8.11, 2.95, 2.51], "Si104": [2.75, 2.0, 1.88], "Cd112": [5.83, 0.71, 2.82]}}, {"charge": "−2", "unpaired_electrons": 0, "lowest_of_the_charges_tried_at_fermi_levels": "above 1.51 eV", "formation_energy_in_r2scan_ev": 5.7, "correction_included_in_hse06_ev": 0.54, "bonds_of_the_added_Cd": "N at 2.04, N at 2.15, N at 2.21 Å", "unpaired_electrons_tried_in_either_method": [0], "starts": {"HSE06": 2, "r²SCAN": 9}, "largest_force_ev_per_angstrom": 0.003, "relaxed_positions_of_atoms_that_moved_over_0.15_angstrom": {"N1": [5.86, 10.72, 10.85], "N4": [6.48, 2.59, 1.94], "N16": [7.75, 4.17, 3.75], "N21": [1.44, 2.64, 2.98], "N32": [7.52, 10.46, 1.71], "N56": [3.64, 0.78, 2.55], "Si69": [3.57, 9.73, 2.99], "Si104": [2.72, 2.0, 1.88], "Cd112": [5.79, 0.72, 2.39]}}]}